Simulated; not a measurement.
{"formula": "Lu5Ge3", "space_group": "P6_3/mcm", "property": "relaxed structure and ground state", "method": {"name": "PBE", "program": "dft", "in_general": "The crystal is relaxed with density functional theory in a plane-wave PAW code, using PBE, a GGA functional, with spin. DFT starts from a learned potential's guess (PET-MAD or PET-OMat) where that lies near the starting structure, and from the starting structure too where the guess goes far. A few collinear magnetic orders are tried wherever a moment survives, and the relaxation keeps the starting symmetry unless such an order lowers it. All this is at 0 K, for perfectly ordered crystals, without zero-point energy, spin–orbit coupling, a Hubbard U or long-range dispersion forces."}, "values": {"volume_Å3_per_atom": 23.14, "density_g_per_cm3": 9.8, "formation_energy_eV_per_atom": -0.771, "band_gap_eV": 0.0, "magnetic_order": "none"}, "structure": {"cell": {"a": 8.293, "c": 6.217}, "sites": [["Lu", "4d", "1/3", "2/3", 0], ["Lu", "6g", 0.2406, 0, 0.25], ["Ge", "6g", 0.6056, 0, 0.25]], "relaxed_in": "PBE", "starting_structure": "a calculated one from the Materials Project", "before_relaxation": {"space_group": "P6_3/mcm", "cell": {"a": 8.233, "c": 6.204}, "sites": [["Lu", "4d", "1/3", "2/3", 0], ["Lu", "6g", 0.2412, 0, 0.25], ["Ge", "6g", 0.6064, 0, 0.25]]}}, "notes_on_the_results": {"notes": ["Relaxed Lu₅Ge₃: space group P6_3/mcm, 16 atoms in the primitive cell, 23.14 Å³ per atom, 9.80 g/cm³", "Neighbours: Lu1 has 6 Ge at 2.99 Å and 8 Lu (2 at 3.11 and 6 at 3.57 Å). Lu2 has 5 Ge (2 at 2.86, 1 at 3.03 and 2 at 3.36 Å) and 10 Lu (2 at 3.46, 4 at 3.57 and 4 at 3.69 Å). Ge has 9 Lu at 2.86 to 3.36 Å. The shortest Ge–Ge distance is 3.57 Å.", "Formation energy: −0.771 eV per atom, from hcp Lu (space group P6_3/mmc) and Ge (space group Fd-3m).", "Magnetism: no moments. No lower state came from starting with parallel spins.", "Band gap (PBE): none, so it is a metal. The density of states at the Fermi level, averaged over about 0.1 eV, is 0.48 per eV per atom."]}, "run_times": {"this_calculation": ["PBE single point, 5 runs (16 atoms): from 9 s (150 k-points, light settings) to 25 s (150 k-points, spin-polarised, light settings) on 4 vCPUs (AMD EPYC), summing to 90 s.", "PBE relaxation (16 atoms, 150 k-points, 6 steps): 23 s on 16 vCPUs (Intel Xeon).", "PBE single point with band energies (16 atoms, 175 k-points, bands at 78 k-points): 21 s on 16 vCPUs (AMD EPYC).", "Together these used 18 vCPU-minutes."]}}